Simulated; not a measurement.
{"formula": "Mg6CdZnO8", "space_group": "P4/mmm", "property": "point defect", "of": {"defect": "O vacancy", "site": ["O", "2f", 0, 0.5, 0]}, "method": {"name": "HSE06 supercell at one k-point, with the atoms held where r²SCAN left them after a search in PBEsol, and corrected for its size", "program": "VASP 6.6.1, with our DFT code for the band gap and the permittivities, and pydefect 0.10.1 for the correction", "known_error": "Seven anion vacancies' levels were 0.5 eV from measured ones on average."}, "notes": ["The remaining notes are on the crystal's structure and ground state.", "The gap of an oxide of Zn, Cd, In or tetravalent Sn in r²SCAN is often half the real one."], "caution": "Some of these results are doubtful; see the notes after them.", "structure": {"cell": {"a": 4.32, "c": 8.57}, "sites": [["Mg", "1a", 0, 0, 0], ["Mg", "1b", 0, 0, 0.5], ["Mg", "4i", 0, 0.5, 0.2565], ["Cd", "1c", 0.5, 0.5, 0], ["Zn", "1d", 0.5, 0.5, 0.5], ["O", "2e", 0, 0.5, 0.5], ["O", "2f", 0, 0.5, 0], ["O", "2g", 0, 0, 0.25], ["O", "2h", 0.5, 0.5, 0.2651]], "relaxed_in": "r²SCAN", "starting_structure": "a calculated one from the Materials Project"}, "values": {"host_band_gap_eV": 2.96, "stable_charges": [2, 1, 0], "further_charges_may_be_stable": true, "transition_levels": [{"charges": "+2/+1", "above_valence_band_eV": 0.62, "below_conduction_band_eV": 2.34}, {"charges": "+1/0", "above_valence_band_eV": 0.82, "below_conduction_band_eV": 2.15}]}, "ground_state": {"method": "r²SCAN", "program": "our DFT code", "energy_above_hull_meV_per_atom": 79, "magnetic_order": "none"}, "notes_on_the_results": {"notes": ["Charges from +2 to 0 were calculated, in a supercell of 80 atoms whose images lie 9.6 Å apart. There, at one mean-value k-point, away from Γ, VASP relaxed eight defect structures with PBEsol, and then, with r²SCAN, the best at each charge that the defect held. A relaxation stops, often at its first step in the second functional, once it is predicted to gain under 4 meV more in the first or 8 meV in the second, and that gain is counted. One that runs out of steps may have up to 50 meV left. The size correction (after Kumagai and Oba) uses a static permittivity of 12.9 to 15.3 by axis. Of three sites it is on the one that is lowest at a charge of +2, by 0.33 and 0.39 eV in PBEsol. Its other charges were started only there, and on another site its levels may differ. Of the four sites that O has, only three were calculated.", "VASP then ran HSE06 on three of the defect's structures and on the perfect cell, with the atoms held. Those are the states that were stable in r²SCAN or might become so, and the hybrid hasn't tested any other charge. The valence-band top is the perfect cell's highest level, moved by r²SCAN's step from its k-point to the true top, and the gap of 3.0 eV is HSE06's by our DFT code.", "As the Fermi level rises through the gap, the defect's charge goes from +2 to +1, then 0. (+2/+1) lies 0.62 eV above the valence-band top and 2.34 eV below the conduction-band bottom. (+1/0) lies 0.82 eV above the valence-band top and 2.15 eV below the conduction-band bottom. No negative state was found to be stable in the gap.", "Counting from the valence-band top, the study from r²SCAN's energies, in the same gap, has (+2/+1) at 0.65 eV; (+1/0) at 0.89 eV.", "At a charge of +2, its 4 nearest Mg (at first 2.16 to 2.20 Å away) move about 0.25 Å outwards, and its 2 nearest Cd (at first 2.16 Å away) move about 0.15 Å inwards. At a charge of +1, with one unpaired electron and 53% of the atoms' spin on two Cd and four O, its 4 nearest Mg (at first 2.16 to 2.20 Å away) move about 0.15 Å outwards, and its 2 nearest Cd (at first 2.16 Å away) move about 0.3 Å inwards. At a charge of 0, its 4 nearest Mg (at first 2.16 to 2.20 Å away) move about 0.2 Å outwards, and its 2 nearest Cd (at first 2.16 Å away) move about 0.6 Å inwards.", "No run was made at a negative charge, since the search stops where PBEsol shows no level of the defect's own for more electrons, so such a state isn't ruled out.", "The charge +1 is stable by only 0.10 eV, which is within this method's error, so it may not be stable at all. HSE06 often makes so wide a gap too narrow, by a few tenths of an eV or, in the widest, by over 2 eV, so levels may lie further from one edge or both than is given, and one just inside the true gap may be missed.", "Another form of this crystal is 1 meV per atom lower, so this one may be unstable to a distortion that this supercell can't hold."]}, "run_times": {"this_property": ["Our DFT code, r²SCAN single point (16 atoms, 64 k-points): 8 s on 4 vCPUs (Intel Xeon).", "Our DFT code, HSE06 single point (16 atoms, 64 k-points): 21 s on 16 vCPUs (Intel Xeon).", "Our DFT code, r²SCAN single point with band energies (16 atoms, 128 k-points, bands at 4 k-points): 10 s on 4 vCPUs (Intel Xeon).", "Our DFT code, r²SCAN DFPT Γ-point phonons, permittivity and Born charges with their ground state (16 atoms, 64 k-points, further k-points of its own for the field's response): 37 s on 16 vCPUs (AMD EPYC).", "pydefect, finite-size charge corrections, 10 runs: 2 to 3 s each on 4 vCPUs (AMD EPYC), summing to 24 s.", "Its runs, timed or not, include those on the perfect crystal, and the semilocal search for the defect's structures."]}}